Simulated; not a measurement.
{"formula": "FrMnF3", "space_group": "R-3m", "property": "band gap", "method": {"name": "HSE06, without phonons or spin–orbit coupling, but for the values that name the coupling", "program": "dft"}, "notes": ["Whether the gap is direct is judged in the zone of the magnetic cell, which is twice as large as the crystal's primitive cell and folds its bands.", "Excitations within a partly filled d shell can absorb light far below this gap.", "That is with the moments along c, and is only an estimate, since a magnet's band edges may be other states in the two methods.", "The remaining notes are on the crystal's structure and ground state.", "Nearly all the compounds of Fr from which the hull is built are copies of like elements' compounds, so a missing competing phase is likelier than usual.", "r²SCAN+U can choose the wrong magnetic order, or give one to a crystal that really has none."], "caution": "The crystal's structure or ground state is in some doubt; see the notes after the results.", "values": {"band_gap_eV": 4.86, "gap_type": "direct", "least_direct_gap_eV": 4.86, "band_gap_with_spin_orbit_eV": 4.86, "sizes_of_the_largest_moments_within_atomic_spheres_μB": {"Mn": 4.26}}, "structure": {"cell": {"a": 6.405, "c": 23.445}, "sites": [["Fr", "3a", 0, 0, 0], ["Fr", "6c", 0, 0, 0.213], ["Mn", "3b", 0, 0, 0.5], ["Mn", "6c", 0, 0, 0.3771], ["F", "9e", 0.5, 0, 0], ["F", "18h", 0.1431, 0.8569, 0.5599]], "relaxed_in": "r²SCAN+U (U = 1.7 eV on Mn)", "starting_structure": "a guess, made by putting other elements into another crystal's structure, with its cell estimated from like compounds, by learned potentials and a fit to DFT's volumes"}, "ground_state": {"method": "r²SCAN+U", "program": "dft", "energy_above_hull_meV_per_atom": 9, "band_gap_eV": 3.9, "band_gap_with_spin_orbit_eV": 3.9, "magnetic_order": "antiferromagnetic"}, "notes_on_the_results": {"notes": ["Spin–orbit coupling doesn't change the gap in r²SCAN+U on this structure, and so is taken not to change HSE06's.", "The remaining notes are on the crystal's structure and ground state.", "The crystal lies 9 meV per atom above another structure of this formula, one built by analogy with a form of CsMnF₃, in space group P6_3/mmc."], "on_the_method": {"known_error": "We have no test on such salts of divalent manganese, and in our tests on ten ionic halides without moments, to which it gave 4 to 6 eV, HSE06 was 1.1 to 2.6 eV narrower than the measured band gap."}}, "run_times": {"this_property": ["HSE06 single point with band energies (30 atoms, 16 k-points, bands at 1 k-point, spin-polarised): 57 s on 32 vCPUs (Intel Xeon)."]}}